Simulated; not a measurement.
{"formula": "Rb2KNa3Br6", "space_group": "C2/m", "property": "relaxed structure and formation energy", "method": {"name": "r²SCAN+rVV10", "program": "dft"}, "notes": ["A learned potential took the relaxation's first steps, and DFT finished it. No distortion of lower symmetry was looked for, except any that an order of spins or orbitals brings, so the crystal may be unstable against one.", "The hull is built from a list of measured and predicted phases of these elements, in the same method. Most of those were relaxed by a learned potential and then loosely by DFT, which in a few left the potential's cell as it was.", "A label such as Na1 counts that element's sites, in the structure's order.", "The formation energy is relative to bcc Rb, bcc K, bcc Na and solid Br₂.", "Our list of phases has no other structure of this formula, so none was compared.", "The gap of a halide in r²SCAN+rVV10 is typically 25 to 35% too narrow, by our tests."], "structure": {"cell": {"a": 19.609, "b": 4.424, "c": 9.034, "beta": 104.75}, "sites": [["Rb", "4i", 0.3331, 0, 0.6666], ["K", "2a", 0, 0, 0], ["Na", "2c", 0, 0, 0.5], ["Na", "4i", 0.3336, 0, 0.1645], ["Br", "4i", 0.1572, 0, 0.606], ["Br", "4i", 0.1724, 0, 0.0604], ["Br", "4i", 0.4919, 0, 0.2617]], "relaxed_in": "r²SCAN+rVV10", "before_relaxation": {"source": "a calculated one from the Alexandria database", "space_group": "C2/m", "cell": {"a": 20.038, "b": 4.538, "c": 9.221, "beta": 104.42}, "sites": [["Rb", "4i", 0.3333, 0, 0.6677], ["K", "2a", 0, 0, 0], ["Na", "2c", 0, 0, 0.5], ["Na", "4i", 0.3342, 0, 0.1651], ["Br", "4i", 0.1576, 0, 0.6041], ["Br", "4i", 0.1721, 0, 0.0609], ["Br", "4i", 0.4924, 0, 0.2611]]}}, "values": {"formation_energy_eV_per_atom": -1.866, "energy_above_hull_meV_per_atom": 26, "cohesive_energy_eV_per_atom": 3.11, "band_gap_eV": 4.81, "gap_is_direct": true, "least_direct_gap_eV": 4.81, "density_g_per_cm3": 3.32, "volume_Å3_per_atom": 31.58, "magnetic_order": "none", "dimensions_of_bonding": 3, "is_polar": false, "nearest_neighbours_Å": {"Na–Br": 2.99, "K–Br": 3.27, "Rb–Br": 3.33}, "neighbours": {"Rb": "6 Br (1 at 3.33, 2 at 3.34 and 3 at 3.35 Å) [RbBr₆ octahedron, angles 83 to 97°]", "K": "6 Br (4 at 3.27 and 2 at 3.28 Å) [KBr₆ octahedron, angles 83 to 97°]", "Na1": "6 Br (2 at 2.99 and 4 at 3.06 Å) [NaBr₆ octahedron, angles 85 to 95°]", "Na2": "6 Br at 2.99 to 3.06 Å [NaBr₆ octahedron, angles 85 to 96°]", "Br1": "3 Na (1 at 2.99 and 2 at 3.01 Å) and 3 Rb at 3.35 Å", "Br2": "3 Na (2 at 2.99 and 1 at 3.06 Å), 1 K at 3.28 Å and 2 Rb at 3.34 Å", "Br3": "3 Na (1 at 3.00 and 2 at 3.06 Å), 2 K at 3.27 Å and 1 Rb at 3.33 Å"}, "lowest_mixture_of_other_formulas": [{"formula": "NaBr", "space_group": "Fm-3m", "share_of_atoms": 0.5, "formation_energy_eV_per_atom": -1.8, "structure_is_from": "the Materials Project"}, {"formula": "RbBr", "space_group": "Pm-3m", "share_of_atoms": 0.333, "formation_energy_eV_per_atom": -1.985, "structure_is_from": "the Materials Project"}, {"formula": "KBr", "space_group": "Fm-3m", "share_of_atoms": 0.167, "formation_energy_eV_per_atom": -1.979, "structure_is_from": "the Materials Project"}], "energy_above_that_mixture_meV_per_atom": 26}, "notes_on_the_results": {"notes": ["Through its 6 Br, each Na shares edges with 6 Na. That count leaves out Rb and K.", "The RbBr in the mixture lies 3 meV per atom below its usual form, which is in space group Fm-3m (COD 9009737).", "No moments survive from a start with parallel spins.", "The band gap is direct, at Γ."], "on_the_method": {"known_error": "On compounds with a large volume per atom in our tests, it missed measured formation enthalpies by 0.06 eV per atom and volumes by 1.7% on average. Its competing phases and elements may have used any of our builds. Put on one zero, their energies agreed within 0.13 meV per atom in nine of ten, but about one magnetic run in fifty ended in another state."}}, "run_times": {"relaxation_and_ground_state": ["The learned potential PET-MAD, first guess at the structure, which DFT may not use (12 atoms): 11 s on 4 vCPUs (AMD EPYC).", "r²SCAN+rVV10 single point (12 atoms, 24 k-points, spin-polarised): 19 s on 4 vCPUs (Intel Xeon).", "r²SCAN+rVV10 single point (12 atoms, 108 k-points): 12 s on 16 vCPUs (Intel Xeon).", "r²SCAN+rVV10 relaxation (12 atoms, 24 k-points, 4 steps): 6 s on 16 vCPUs (Intel Xeon).", "r²SCAN+rVV10 single point with band energies (12 atoms, 24 k-points, bands at 64 k-points): 14 s on 16 vCPUs (Intel Xeon).", "r²SCAN+rVV10 single point with band energies (12 atoms, 24 k-points, bands at 5 k-points): 9 s on 4 vCPUs (Intel Xeon).", "Together these used 11 vCPU-minutes."]}}